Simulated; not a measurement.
{"formula": "Y2Pd2Si3", "space_group": "Cmcm", "property": "Bader charges", "method": {"name": "r²SCAN, with Bader's analysis of the density", "program": "our DFT code", "known_error": "In our tests on over 100 crystals, our DFT code's and VASP's mean charges of an element differed by 0.01 e in the median, and by about 0.3 e at most, in perchlorates, where our DFT code's match a calculation with all the electrons."}, "notes": ["Sites are numbered by element in the order of the structure's list, and are given only where an element's atoms differ by 0.05 e or more.", "A Bader charge is not an oxidation state: in a salt it's usually smaller, and in an alloy it also counts how the atoms share the space.", "Our own script averages the atoms' charges, and gives any maximum of the density on a bond between two like atoms of a non-metal or metalloid to those atoms.", "Electrons between the atoms, as in an electride, count as an atom's unless the density has a maximum there."], "structure": {"cell": {"a": 4.155, "b": 17.666, "c": 6.881}, "sites": [["Y", "4c", 0, 0.0543, 0.25], ["Y", "4c", 0, 0.8457, 0.25], ["Pd", "8f", 0, 0.3077, 0.5486], ["Si", "4c", 0, 0.2248, 0.25], ["Si", "8f", 0, 0.44, 0.0727]], "relaxed_in": "r²SCAN", "starting_structure": "a calculated one from the Alexandria database"}, "values": {"mean_charges_e": {"Y": 1.67, "Pd": -0.82, "Si": -0.57}, "charges_of_unlike_sites_e": {"Si1": 0.02, "Si2": -0.87}, "mean_basin_volumes_Å3": {"Y": 15.0, "Pd": 19.2, "Si": 19.3}}, "ground_state": {"method": "r²SCAN", "program": "our DFT code", "energy_above_hull_meV_per_atom": 30, "magnetic_order": "none"}, "run_times": {"this_property": ["Our DFT code, r²SCAN single point with Bader charges (14 atoms, 360 k-points): 14 s on 16 vCPUs (AMD EPYC)."]}}